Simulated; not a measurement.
{"formula": "Bi4V2O11", "space_group": "Cm", "property": "large polarons", "method": {"name": "r²SCAN, by Fröhlich's model and Feynman's solution of it, from the band masses, the Born charges and the vibrations at Γ", "program": "dft", "known_error": "In our tests on six simple semiconductors and halides, the electrons' coupling lay within 20% of the value that follows from measurements in five (listed by Devreese, arXiv:cond-mat/0004497) and was half of it in CuCl (whose measured phonon we took from memory), and holes, edges of d or f bands and compounds of Pb, Bi or Po weren't tested."}, "notes": ["Spin–orbit coupling is left out. Where an edge is made of the levels of Bi, other than s levels, it can change that carrier's mass severalfold, and the other values change with the mass.", "Masses are in electron masses, at the polar phonons' energy from each band edge, and α is the Fröhlich coupling. The model leaves out short-range forces, which can trap a carrier whatever its α.", "Here k is in the reciprocal vectors of the cell that is given.", "The remaining notes are on the crystal's structure and ground state.", "With spin–orbit coupling a gap in r²SCAN is usually too narrow, so it needn't be nearer the real one than the gap without."], "caution": "The crystal's structure or ground state is in some doubt; see the notes after the results.", "values": {"electron_frohlich_coupling": 3.62, "electron_polaron_binding_meV": 184, "electron_polaron_mass_m_e": 5.2, "hole_frohlich_coupling": 4.62, "hole_polaron_binding_meV": 240, "hole_polaron_mass_m_e": null, "mean_longitudinal_polar_phonon_meV": 48}, "structure": {"cell": {"a": 5.68, "b": 15.153, "c": 5.63, "beta": 92.21}, "sites": [["Bi", "4b", 0, 0.1612, 0], ["Bi", "4b", 0.0706, 0.3238, 0.4774], ["V", "2a", 0.0725, 0, 0.5125], ["V", "2a", 0.502, 0, 0.9422], ["O", "2a", 0.2795, 0, 0.119], ["O", "2a", 0.3731, 0, 0.6435], ["O", "2a", 0.9185, 0, 0.7546], ["O", "4b", 0.132, 0.3988, -0.0022], ["O", "4b", 0.3007, 0.2471, 0.2246], ["O", "4b", 0.3202, 0.2501, 0.7071], ["O", "4b", 0.4914, 0.4023, 0.3817]], "relaxed_in": "r²SCAN", "starting_structure": "a calculated one from the Alexandria database"}, "ground_state": {"method": "r²SCAN", "program": "dft", "energy_above_hull_meV_per_atom": 17, "magnetic_order": "none"}, "notes_on_the_results": {"notes": ["ε∞ is 5.53 and ε₀ is 34.7, and 1/ε∞ − 1/ε₀, as a mean over directions, is 0.152. The longitudinal polar modes that screen most lie between 18 and 112 meV. One mean stands for them only roughly.", "Electrons, at a point near k = (0, 0.67, 0): the conductivity mass is 2.2, and α uses ⟨√m⟩² = 1.8. Summed over the polar modes, α is 3.62, and with a mean phonon of 48 meV the length √(ħ/2mω) is 6.6 Å. The polaron is bound by 184 meV, and its mass is 5.2. By direction and band, the masses run from about 1.1 to 4.2 or more, so one mass stands for them only roughly. The band is no ellipsoid, and by a rough estimate its warping could change the polaron's mass by a tenth to a fifth.", "Holes, at Γ: the conductivity mass is 2.6, and α uses ⟨√m⟩² = 2.9. Summed over the polar modes, α is 4.62, and with a mean phonon of 49 meV the length √(ħ/2mω) is 5.2 Å. The polaron is bound by 240 meV, and its mass is 12. With the band's anisotropy, the coupling adds to the polaron's mass, to first order, as α = 5.95 would in a round band. By direction and band, the masses run from about 1.0 to 9.4 or more, so one mass stands for them only roughly. The polaron's mass counts as no value, since at so strong a coupling it rises steeply with any error in α, and the carrier may trap itself. Another valley at the zone-boundary point k = (0.5, 0.5, −0.5), 0.13 eV further from the gap, is left out.", "Each band within 0.12 eV of an edge is calculated out to 0.4 Å⁻¹ from it, and interpolated smoothly between the calculated directions. The conductivity mass is from the carriers' mean squared speed in those bands, by Boltzmann's weights. Their kT is set to two fifths of the phonons' energy, so that a parabolic band's current would be carried at that energy.", "For the coupling and the range of masses, a band is taken as a parabola in each direction, which understates α and the polaron's mass where it flattens further out. Where it doesn't reach the phonons' energy, the parabola is fitted where it comes nearest to that, and is rough. In the coupling, a split-off band counts by its Boltzmann factor at 300 K, or is left out if it's over 0.04 eV away and flat in some direction. A polaron's mass is the conductivity mass times the factor that Feynman's whole solution gives for the ellipsoid that best fits its band.", "The remaining notes are on the crystal's structure and ground state.", "The crystal's relaxation moved far from the starting structure.", "Such an estimate is often off by about 10 meV per atom. The estimate rests on a structure that a learned potential relaxed, and DFT didn't.", "Another structure of this formula, one from the Materials Project in space group P2_1/c, lies 11 meV per atom below the crystal.", "Without spin–orbit coupling, a wide gap in r²SCAN of an oxide of Bi is typically within about 10% of the measured edge of absorption."]}, "run_times": {"this_property": ["r²SCAN DFPT Γ-point phonons, permittivity and Born charges with their ground state (17 atoms, 75 k-points, 75-point k-mesh for the density and further k-points of its own for the field's response): 86 s on 16 vCPUs (AMD EPYC).", "r²SCAN single point with band energies, 2 runs (17 atoms, 36 k-points): 16 s (bands at 105 k-points) and 23 s (bands at 197 k-points) on 16 vCPUs (AMD EPYC).", "r²SCAN single point with band energies, 4 runs (17 atoms, 36 k-points): from 10 s (bands at 1 k-point) to 15 s (bands at 22 k-points) on 4 vCPUs (AMD EPYC), summing to 53 s.", "Together these used 37 vCPU-minutes."]}}